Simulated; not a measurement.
{"formula": "Li2Ba3V2O7Cl4", "space_group": "C2/m", "property": "electric field gradients and quadrupole couplings", "method": {"name": "r²SCAN", "program": "dft", "known_error": "In our tests on 74 crystals, 83 quadrupole couplings of various elements lay typically 10% from the measured ones, and within 25% four times in five, though small ones can be far off."}, "notes": ["The gradients are for atoms at rest. Vzz is the tensor's principal value of largest size. A coupling is the size of eQVzz/h, for the isotope's tabulated quadrupole moment Q (Stone, IAEA, INDC(NDS)-0833, 2021). A site's number counts its element's sites in the structure's order.", "The remaining notes are on the crystal's structure and ground state.", "In a chromate or an alkali metal's vanadate, the gap in r²SCAN can be too wide, as four were by 15 to 23% in our tests."], "caution": "Some of these results are doubtful; see the notes after them.", "values": {"sites": {"Li1": {"Vzz_1e21_V_per_m2": 0.043, "asymmetry": 0.37, "isotope": "7Li", "quadrupole_coupling_size_MHz": 0.041, "highest_NQR_line_MHz": 0.021}, "Li2": {"Vzz_1e21_V_per_m2": -0.047, "asymmetry": 0.78, "isotope": "7Li", "quadrupole_coupling_size_MHz": 0.045, "highest_NQR_line_MHz": 0.025}, "Ba1": {"Vzz_1e21_V_per_m2": 7.76, "asymmetry": 0.94, "isotope": "137Ba", "quadrupole_coupling_size_MHz": 44.3, "highest_NQR_line_MHz": 25.2}, "Ba2": {"Vzz_1e21_V_per_m2": 6.59, "asymmetry": 0.99, "isotope": "137Ba", "quadrupole_coupling_size_MHz": 37.6, "highest_NQR_line_MHz": 21.6}, "Ba3": {"Vzz_1e21_V_per_m2": -10.7, "asymmetry": 0.37, "isotope": "137Ba", "quadrupole_coupling_size_MHz": 61.2, "highest_NQR_line_MHz": 31.3}, "Ba4": {"Vzz_1e21_V_per_m2": -8.69, "asymmetry": 0.24, "isotope": "137Ba", "quadrupole_coupling_size_MHz": 49.6, "highest_NQR_line_MHz": 25.0}, "V1": {"Vzz_1e21_V_per_m2": -2.98, "asymmetry": 0.92, "isotope": "51V", "quadrupole_coupling_size_MHz": 3.75, "highest_NQR_line_MHz": 0.729}, "V2": {"Vzz_1e21_V_per_m2": 5.15, "asymmetry": 0.79, "isotope": "51V", "quadrupole_coupling_size_MHz": 6.48, "highest_NQR_line_MHz": 1.3}, "O1": {"Vzz_1e21_V_per_m2": 4.44, "asymmetry": 0.16, "isotope": "17O", "quadrupole_coupling_size_MHz": 2.75, "highest_NQR_line_MHz": 0.82}, "O2": {"Vzz_1e21_V_per_m2": 1.76, "asymmetry": 0.71, "isotope": "17O", "quadrupole_coupling_size_MHz": 1.09, "highest_NQR_line_MHz": 0.302}, "O3": {"Vzz_1e21_V_per_m2": 2.25, "asymmetry": 0.91, "isotope": "17O", "quadrupole_coupling_size_MHz": 1.39, "highest_NQR_line_MHz": 0.374}, "O4": {"Vzz_1e21_V_per_m2": -2.08, "asymmetry": 0.57, "isotope": "17O", "quadrupole_coupling_size_MHz": 1.28, "highest_NQR_line_MHz": 0.365}, "O5": {"Vzz_1e21_V_per_m2": -2.77, "asymmetry": 0.54, "isotope": "17O", "quadrupole_coupling_size_MHz": 1.71, "highest_NQR_line_MHz": 0.489}, "Cl1": {"Vzz_1e21_V_per_m2": -0.52, "asymmetry": 0.01, "Vzz_axis": "at 75° to its shortest bond (to Li)", "isotope": "35Cl", "quadrupole_coupling_size_MHz": 1.03, "highest_NQR_line_MHz": 0.517}, "Cl2": {"Vzz_1e21_V_per_m2": -0.32, "asymmetry": 0.01, "Vzz_axis": "at 73° to its shortest bond (to Li)", "isotope": "35Cl", "quadrupole_coupling_size_MHz": 0.64, "highest_NQR_line_MHz": 0.32}, "Cl3": {"Vzz_1e21_V_per_m2": 0.61, "asymmetry": 0.06, "Vzz_axis": "along a", "isotope": "35Cl", "quadrupole_coupling_size_MHz": 1.2, "highest_NQR_line_MHz": 0.603}, "Cl4": {"Vzz_1e21_V_per_m2": -1.27, "asymmetry": 0.17, "Vzz_axis": "along c (towards a neighbouring Cl)", "isotope": "35Cl", "quadrupole_coupling_size_MHz": 2.51, "highest_NQR_line_MHz": 1.26}}}, "structure": {"cell": {"a": 16.102, "b": 5.779, "c": 14.409, "beta": 90.33}, "sites": [["Li", "4e", 0.25, 0.25, 0], ["Li", "4i", 0.1973, 0, 0.3835], ["Ba", "2a", 0, 0, 0], ["Ba", "2c", 0, 0, 0.5], ["Ba", "4i", 0.3646, 0, 0.7727], ["Ba", "4i", 0.365, 0, 0.2204], ["V", "4i", 0.0032, 0, 0.2484], ["V", "4i", 0.1893, 0, 0.6268], ["O", "4i", 0.0882, 0, 0.6794], ["O", "4i", 0.0872, 0, 0.318], ["O", "4i", 0.1701, 0, 0.5128], ["O", "8j", 0.0022, 0.2327, 0.178], ["O", "8j", 0.242, 0.2352, 0.6647], ["Cl", "4i", 0.185, 0, 0.8794], ["Cl", "4i", 0.1878, 0, 0.1211], ["Cl", "4i", 0.3837, 0, 0.9985], ["Cl", "4i", 0.4957, 0, 0.3847]], "relaxed_in": "r²SCAN", "starting_structure": "a measured one from the Crystallography Open Database"}, "ground_state": {"method": "r²SCAN", "program": "dft", "energy_above_hull_meV_per_atom": 0, "magnetic_order": "none"}, "notes_on_the_results": {"notes": ["By Löwdin's projections, Cl1's p orbital along the axis of Vzz holds 1.86 electrons, and the two across it 1.87 each on average; Cl3's p orbital along the axis of Vzz holds 1.88 electrons, and the two across it 1.85 each on average; Cl4's p orbital along the axis of Vzz holds 1.84 electrons, and the two across it 1.85 each on average. These counts move charge from anions to cations, so they compare only between sites with like neighbours, and to about 0.03 electron. In our tests an imbalance of under 0.2 electron followed the gradient poorly.", "Where the asymmetry is near 1, Vzz's sign and axis say little."]}, "run_times": {"this_property": ["r²SCAN single point with electric field gradients (36 atoms, 80 k-points): 23 s on 16 vCPUs (AMD EPYC).", "r²SCAN single point (36 atoms, 80 k-points): 35 s on 16 vCPUs (AMD EPYC).", "Together these used 15 vCPU-minutes."]}}